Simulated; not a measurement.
{"formula": "LuI3", "space_group": "R-3", "property": "spin–orbit splittings at the band edges", "method": {"name": "r²SCAN with spin–orbit coupling", "program": "dft", "known_error": "In our tests on 11 semiconductors with no atom heavier than tellurium, r²SCAN's split-off energies were typically 5% under the measured ones (in Carrier and Wei, arXiv:cond-mat/0403409), while its gaps are usually too narrow, and its spin splittings have had only one test against measurement (Sakano et al., arXiv:1205.3005)."}, "notes": ["The bands, and so the gap, were made self-consistent with spin–orbit coupling, with no atom moved.", "The crystal has an inversion, which with time reversal keeps every level twofold, so no band's spins are split.", "Coordinates of k are in the reciprocal axes of the conventional cell.", "The remaining notes are on the crystal's structure and ground state.", "The gap of a halide in r²SCAN+rVV10 is typically 25 to 35% too narrow, by our tests.", "With spin–orbit coupling a gap in r²SCAN+rVV10 is usually too narrow, so it needn't be nearer the real one than the gap without."], "caution": "The crystal's structure or ground state is in some doubt; see the notes after the results.", "structure": {"cell": {"a": 7.357, "c": 20.705}, "sites": [["Lu", "6c", 0, 0, 0.1664], ["I", "18f", 0.0008, 0.3433, 0.4168]], "relaxed_in": "r²SCAN+rVV10", "starting_structure": "a calculated one from the Alexandria database"}, "values": {"r²SCAN_gap_without_the_coupling_eV": 3.32, "r²SCAN_gap_with_the_coupling_eV": 2.98, "valence_top_at": "Γ", "conduction_bottom_at": "near k = (0.5, 0, 0)", "valence_spin_splitting_meV": 0, "valence_spin_splitting_coefficient_α_eV_Å": 0, "conduction_spin_splitting_meV": 0, "conduction_spin_splitting_coefficient_α_eV_Å": 0}, "measured": ["Measured: band gap 4.2 eV."], "ground_state": {"method": "r²SCAN+rVV10", "program": "dft", "energy_above_hull_meV_per_atom": 0, "magnetic_order": "none"}, "notes_on_the_results": {"notes": ["Without the coupling, the valence edge at Γ has three levels within 56 meV. With it, the second pair of levels there lies 36 meV lower than the first, and the third 585 meV lower. The closest fit to one threefold level has a split-off energy of 565 meV. That doesn't count as a value, since without the coupling another level lies 327 meV lower, and the coupling here may be strong enough to mingle the two.", "Without the coupling, the conduction edge isn't a threefold level that lies clear of the other bands, so it gets no split-off energy.", "The remaining notes are on the crystal's structure and ground state.", "Learned potentials relaxed some other structures of this formula and put them higher, and DFT didn't calculate them, so one may still be lower."]}, "run_times": {"this_property": ["r²SCAN single point, 2 runs (8 atoms): 5 s (3×3×3 k-mesh) and 22 s (5×5×5 k-mesh) on 4 vCPUs (Intel Xeon).", "r²SCAN single point with band energies, 4 runs (8 atoms, 3×3×3 k-mesh): from 12 s (bands at 15 k-points) to 31 s (bands at 64 k-points) on 4 vCPUs (Intel Xeon), summing to 85 s.", "r²SCAN+SOC single point with band energies (8 atoms, 3×3×3 k-mesh, with a search for the band edges over many further k-points): 15 s on 16 vCPUs (Intel Xeon).", "Together these used 11 vCPU-minutes."]}}